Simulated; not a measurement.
{"formula": "Ca2CoIrO6", "space_group": "P-1", "property": "magnetic ordering temperature, exchange couplings and magnons", "method": {"name": "r²SCAN linear response, with a classical Monte Carlo", "program": "The DFT code and UppASD 6.0.2"}, "notes": ["These values belong to the calculated collinear order, which may well not be the real one, and another order would have others.", "The spins are turned slightly, with all the electrons free to relax, and the energy is mapped on E = −Σ J e·e over pairs of unit vectors, so a positive J favours parallel spins.", "The response leaves out the U with which the crystal was relaxed.", "The model leaves out anisotropy, which can hold a collinear order against a small gain.", "The Curie–Weiss temperature is much rougher than an ordering temperature, and can have the wrong sign where couplings compete.", "A coupling's neighbours are the number of such pairs that an atom of its first site has, on average.", "An element's sites are numbered as they come in the structure.", "The values leave out spin–orbit coupling.", "The remaining notes are on the crystal's structure and ground state.", "The crystal's structure is within 0.1 Å of space group C2/m.", "With spin–orbit coupling a gap in r²SCAN+U is usually too narrow, so it needn't be nearer the real one than the gap without.", "The magnetic orders were compared without spin–orbit coupling, which is strong on Ir, and can change which is lowest.", "r²SCAN+U can choose the wrong magnetic order, or give one to a crystal that really has none.", "With a U, an order of the d orbitals can distort a crystal far more than it really does."], "caution": "Some of these results are doubtful; see the notes after them.", "values": {"neel_temperature_K": null, "mean_field_temperature_K": null, "curie_weiss_temperature_K": 58, "model_keeps_the_order": false, "magnon_bandwidth_meV": null, "mean_spins_with_what_they_induce_μB": {"Co": 3.01, "Ir": 2.6}, "chief_couplings": [{"pair": "Co–Ir", "distance_Å": 3.85, "neighbours": 2, "spins": "opposed", "J_meV": -2.8}, {"pair": "Co–Ir", "distance_Å": 3.88, "neighbours": 2, "spins": "parallel", "J_meV": 21.3}, {"pair": "Co–Ir", "distance_Å": 3.88, "neighbours": 2, "spins": "opposed", "J_meV": 1.2}, {"pair": "Ir–Ir", "distance_Å": 5.49, "neighbours": 2, "spins": "opposed", "J_meV": -3.4}, {"pair": "Ir–Ir", "distance_Å": 5.49, "neighbours": 2, "spins": "parallel", "J_meV": 0.3}, {"pair": "Ir–Ir", "distance_Å": 5.51, "neighbours": 2, "spins": "opposed", "J_meV": 1.6}, {"pair": "Co–Co", "distance_Å": 7.7, "neighbours": 2, "spins": "parallel", "J_meV": -2.6}, {"pair": "Co–Co", "distance_Å": 7.74, "neighbours": 2, "spins": "parallel", "J_meV": -2.6}, {"pair": "Co–Co", "distance_Å": 7.77, "neighbours": 2, "spins": "parallel", "J_meV": -5.9}]}, "structure": {"cell": {"a": 5.422, "b": 5.446, "c": 5.488, "alpha": 90.52, "beta": 119.33, "gamma": 119.76}, "sites": [["Ca", "2i", 0.4819, 0.2475, 0.7315], ["Co", "1a", 0, 0, 0], ["Ir", "1g", 0, 0.5, 0.5], ["O", "2i", 0.0086, 0.8002, 0.3152], ["O", "2i", 0.1051, 0.7426, 0.8406], ["O", "2i", 0.4862, 0.6859, 0.6819]], "relaxed_in": "r²SCAN+U (U = 2.3 eV on Co)", "starting_structure": "a calculated one from the Alexandria database"}, "ground_state": {"method": "r²SCAN+U", "program": "dft", "energy_above_hull_meV_per_atom": 33, "magnetic_order": "antiferromagnetic"}, "notes_on_the_results": {"notes": ["In this calculation it is an insulator, with a gap of 0.24 eV. That is judged on a k-mesh, between whose points so narrow a gap may close. The moments on O2 (0.13 μB), O1 (0.23 μB) and O3 (0.11 μB) count as induced, and not as spins. Induced moments are by Hirshfeld's partitioning.", "All of one atom's couplings add up to: Co +26.2, Ir +38.4 meV. In such a sum each counts as positive where it favours this order. The model fades them out between 7 and 14 Å, and each sum is of the faded ones, though the chief couplings are given whole. Couplings that aren't listed change these sums markedly. In the model, parallel spins lie 7.7 meV per spin above this order, with the structure held.", "Cooled in UppASD, the model ends in a spiral or canted state, 8.3 meV per spin below this order. That gain is 33.8% of the cooled state's energy. In that state the Co–Co pairs at 7.70 Å that are parallel in this order have a mean cosine of −0.32, and the Co–Co pairs at 7.74 Å that are parallel in this order have a mean cosine of −0.85.", "In a classical Monte Carlo (UppASD) the cooled state orders at 91 K, against 189 K in mean field. Since that state isn't the collinear order that was calculated, neither of its temperatures is given as a value. Couplings from small turns may not hold so far from the calculated order, so they suggest only that turning some spins would lower it.", "The response is on a k-mesh of 108 points, with a smearing of 0.05 eV.", "With the same couplings, quantum spins that all had one S would have mean-field and Curie–Weiss temperatures (S + 1)/S times as large as these classical ones. But the model's moments differ in size, and if the real spins do too, no such factor holds.", "The remaining notes are on the crystal's structure and ground state.", "The crystal's relaxation began in space group C2/m with 10 atoms in the primitive cell, and didn't keep that symmetry.", "Another structure of this formula, one from the Materials Project in space group P2_1/c, lies 26 meV per atom below the crystal.", "The crystal has moments on Ir, which has no U, and in our tests on such compounds the gap in r²SCAN+U was typically a third of HSE06's."]}, "run_times": {"this_property": ["r²SCAN single point (20 atoms, 64 k-points, spin-polarised, light settings): 17 s on 16 vCPUs (AMD EPYC).", "r²SCAN single point with exchange couplings (20 atoms, 108 k-points, spin-polarised): 8.7 min on 16 vCPUs (Intel Xeon).", "UppASD, classical Heisenberg Monte Carlo temperature scan with the model's ground state (4 spins and 388 couplings per cell, supercells of some thousands of spins): 5.8 min on 2 vCPUs (AMD EPYC).", "Together these used 2.6 vCPU-hours."]}}